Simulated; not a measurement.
{"material": "Al(111) on ZrSi₂(111) (C49 structure)", "family": "metal films on silicides and a germanide", "design": {"metal": "Al(111)", "substrate": "ZrSi2(111)"}, "interface": "Al(111) on ZrSi₂(111) (C49 structure)", "metal_structure": "fcc", "model": "A clean film on a clean face, at 0 K. It is strained to a common cell with at least six of its atoms to a layer, and never to a smaller one or a multiple of that, even where the two lattices match, so it usually meets the face at many different sites. The work of adhesion is the work to part them, or twice the metal's surface energy if that is less. The contact angle follows from it by the Young–Dupré equation.", "method": "r²SCAN+rVV10 with PAW at 450 eV, in the DFT code. The learned potential PET-MAD searched for the face's reconstruction and the film's placing, and DFT relaxed the lowest that it found, with the ceramic's lower half held and the film's outer layers rigid. There is no dipole correction. Each material's crystal and surface energy, and an insulator's band edges, were calculated once beforehand, and aren't among this design's timed runs.", "check_against_measurements": {"summary": "No measurement of wetting was found for these crystals, so the values are unchecked. On insulating oxides and halides, the same method's changes were 0.73 J/m² off, against 0.84 for predicting none.", "properties": {}}, "work_of_adhesion_J_per_m2": 1.93, "work_to_part_J_per_m2": 1.93, "work_to_part_before_sides_relax_J_per_m2": 2.31, "work_to_part_by_PET_MAD_J_per_m2": 1.57, "given_back_as_sides_relax_J_per_m2": {"film": 0.09, "ceramic": 0.28}, "contact_angle_degrees": 29, "metal_surface_energy_J_per_m2": 1.03, "ceramic_surface_energy_mean_of_both_faces_J_per_m2": 1.85, "first_layer_above_highest_ceramic_atom_angstrom": 1.83, "first_layer_to_nearest_ceramic_atom": {"Al–Si": {"least_angstrom": 2.43, "mean_angstrom": 2.61, "film_atoms": 11, "film_atoms_near_the_least": 11, "near_means_within_angstrom": 0.35}, "Al–Zr": {"least_angstrom": 2.93, "mean_angstrom": 3.35, "film_atoms": 11, "film_atoms_near_the_least": 7, "near_means_within_angstrom": 0.35}}, "in_the_top_angstrom_of_a_cell_of_the_bare_face": "3 Si and 1 Zr", "area_angstrom2": 78.1, "film_principal_strains": [0.063, -0.031], "angle_as_laid_between_film_shortest_in_plane_bond_and_face_shortest_repeat_degrees": 27.7, "k_mesh": [5, 2, 1], "crystals": ["ZrSi₂ is indexed in Cmcm, with a = 3.685 Å, b = 14.809 Å, c = 3.661 Å, as DFT relaxed it. It started from the Crystallography Open Database's entry 1532424, which PET-MAD relaxed first."], "structure_relaxed_by_PET_MAD": {"cell_angstrom": [[0.89, 5.117, 0.0], [-14.37, 5.117, 0.0], [0.0, 0.0, 29.155]], "elements": ["Si", "Si", "Zr", "Zr", "Zr", "Zr", "Si", "Si", "Si", "Si", "Si", "Si", "Si", "Si", "Zr", "Zr", "Zr", "Zr", "Si", "Si", "Si", "Si", "Si", "Si", "Si", "Si", "Zr", "Zr", "Zr", "Zr", "Si", "Si", "Si", "Si", "Si", "Si", "Si", "Si", "Zr", "Zr", "Zr", "Zr", "Si", "Si", "Si", "Si", "Si", "Si", "Al", "Al", "Al", "Al", "Al", "Al", "Al", "Al", "Al", "Al", "Al", "Al", "Al", "Al", "Al", "Al", "Al", "Al", "Al", "Al", "Al", "Al", "Al", "Al", "Al", "Al", "Al", "Al", "Al", "Al", "Al", "Al", "Al", "Al", "Al", "Al", "Al", "Al", "Al", "Al", "Al", "Al", "Al", "Al"], "positions_angstrom": [[0.713, 4.547, 5.5], [-6.917, 4.547, 5.5], [-0.575, 2.088, 5.911], [-7.315, 7.206, 5.911], [-4.389, 5.342, 6.624], [-12.019, 5.342, 6.624], [-5.567, 2.897, 6.432], [-12.307, 8.014, 6.432], [-2.253, 3.713, 7.407], [-9.883, 3.713, 7.407], [-2.726, 1.148, 7.355], [-9.466, 6.265, 7.355], [-6.073, 7.01, 8.207], [-13.703, 7.01, 8.207], [0.286, 4.578, 8.326], [-7.344, 4.578, 8.326], [-4.354, 2.778, 9.08], [-11.095, 7.895, 9.08], [-4.613, 5.452, 9.236], [-12.243, 5.452, 9.236], [-2.254, 1.098, 9.956], [-8.994, 6.215, 9.956], [-1.818, 3.658, 9.958], [-9.448, 3.658, 9.958], [-6.158, 4.408, 10.74], [-12.916, 9.532, 10.808], [0.279, 1.973, 10.911], [-6.462, 7.097, 10.908], [-3.452, 5.268, 11.67], [-11.091, 5.259, 11.677], [-4.664, 2.831, 11.787], [-11.439, 7.949, 11.801], [-1.389, 3.571, 12.453], [-9.008, 3.589, 12.471], [-1.822, 1.056, 12.453], [-8.565, 6.127, 12.469], [-5.264, 6.969, 13.455], [-12.842, 6.888, 13.481], [-6.425, 4.508, 13.383], [-13.32, 9.608, 13.611], [-3.398, 2.636, 14.198], [-10.209, 7.69, 14.173], [-4.088, 5.353, 14.692], [-11.514, 5.223, 14.512], [-0.592, 2.246, 14.639], [-8.692, 1.187, 14.868], [-1.658, 5.004, 14.595], [-8.583, 3.648, 14.927], [-14.64, 9.089, 16.658], [-12.977, 11.391, 16.716], [-11.948, 8.84, 16.447], [-17.429, 9.339, 16.815], [-15.668, 11.785, 16.724], [-20.191, 9.968, 16.604], [-18.354, 12.22, 16.737], [-22.014, 15.636, 17.021], [-20.942, 12.8, 16.909], [-24.635, 16.392, 16.822], [-23.693, 13.42, 16.896], [-14.455, 10.761, 19.039], [-13.533, 7.978, 18.983], [-11.785, 10.292, 18.99], [-17.147, 11.199, 19.022], [-16.214, 8.408, 19.05], [-19.825, 11.646, 19.097], [-18.068, 14.006, 19.042], [-22.521, 12.238, 19.118], [-20.729, 14.52, 19.104], [-25.245, 12.696, 19.119], [-23.494, 15.014, 19.137], [-14.175, 12.427, 21.352], [-13.273, 9.636, 21.352], [-12.371, 6.845, 21.352], [-16.869, 12.892, 21.352], [-15.967, 10.101, 21.352], [-19.562, 13.358, 21.352], [-18.66, 10.566, 21.352], [-22.256, 13.823, 21.352], [-21.354, 11.032, 21.352], [-24.95, 14.288, 21.352], [-24.048, 11.497, 21.352], [-14.768, 9.016, 23.655], [-12.976, 11.342, 23.655], [-12.074, 8.551, 23.655], [-17.462, 9.481, 23.655], [-15.67, 11.807, 23.655], [-20.156, 9.946, 23.655], [-18.364, 12.272, 23.655], [-21.96, 15.529, 23.655], [-21.058, 12.737, 23.655], [-24.653, 15.994, 23.655], [-23.751, 13.203, 23.655]]}, "structure_relaxed_by_DFT": {"cell_angstrom": [[0.89, 5.117, 0.0], [-14.37, 5.117, 0.0], [0.0, 0.0, 29.155]], "elements": ["Si", "Si", "Zr", "Zr", "Zr", "Zr", "Si", "Si", "Si", "Si", "Si", "Si", "Si", "Si", "Zr", "Zr", "Zr", "Zr", "Si", "Si", "Si", "Si", "Si", "Si", "Si", "Si", "Zr", "Zr", "Zr", "Zr", "Si", "Si", "Si", "Si", "Si", "Si", "Si", "Si", "Zr", "Zr", "Zr", "Zr", "Si", "Si", "Si", "Si", "Si", "Si", "Al", "Al", "Al", "Al", "Al", "Al", "Al", "Al", "Al", "Al", "Al", "Al", "Al", "Al", "Al", "Al", "Al", "Al", "Al", "Al", "Al", "Al", "Al", "Al", "Al", "Al", "Al", "Al", "Al", "Al", "Al", "Al", "Al", "Al", "Al", "Al", "Al", "Al", "Al", "Al", "Al", "Al", "Al", "Al"], "positions_angstrom": [[0.713, 4.547, 5.5], [-6.917, 4.547, 5.5], [-0.575, 2.088, 5.911], [-7.315, 7.206, 5.911], [-4.389, 5.342, 6.624], [-12.019, 5.342, 6.624], [-5.567, 2.897, 6.432], [-12.307, 8.014, 6.432], [-2.253, 3.713, 7.407], [-9.883, 3.713, 7.407], [-2.726, 1.148, 7.355], [-9.466, 6.265, 7.355], [-6.073, 7.01, 8.207], [-13.703, 7.01, 8.207], [0.286, 4.578, 8.326], [-7.344, 4.578, 8.326], [-4.354, 2.778, 9.08], [-11.095, 7.895, 9.08], [-4.613, 5.452, 9.236], [-12.243, 5.452, 9.236], [-2.254, 1.098, 9.956], [-8.994, 6.215, 9.956], [-1.818, 3.658, 9.958], [-9.448, 3.658, 9.958], [-6.142, 4.416, 10.751], [-12.903, 9.539, 10.802], [0.298, 1.971, 10.904], [-6.446, 7.094, 10.899], [-3.451, 5.263, 11.682], [-11.095, 5.255, 11.689], [-4.693, 2.834, 11.792], [-11.467, 7.957, 11.818], [-1.374, 3.574, 12.458], [-8.994, 3.597, 12.476], [-1.805, 1.041, 12.457], [-8.56, 6.134, 12.477], [-5.264, 6.98, 13.459], [-12.86, 6.904, 13.482], [-6.395, 4.52, 13.411], [-13.285, 9.601, 13.587], [-3.38, 2.622, 14.175], [-10.199, 7.686, 14.17], [-4.07, 5.349, 14.68], [-11.536, 5.233, 14.514], [-0.601, 2.338, 14.69], [-8.703, 1.185, 14.874], [-1.616, 4.997, 14.603], [-8.604, 3.658, 14.924], [-14.591, 9.138, 16.664], [-12.92, 11.42, 16.71], [-11.934, 8.837, 16.424], [-17.389, 9.362, 16.829], [-15.641, 11.794, 16.728], [-20.146, 9.869, 16.591], [-18.333, 12.199, 16.741], [-21.968, 15.604, 17.015], [-20.957, 12.743, 16.872], [-24.583, 16.36, 16.815], [-23.688, 13.422, 16.898], [-14.428, 10.759, 19.04], [-13.518, 7.994, 19.006], [-11.75, 10.303, 19.013], [-17.122, 11.197, 19.061], [-16.204, 8.404, 19.043], [-19.825, 11.61, 19.074], [-18.041, 13.995, 19.052], [-22.525, 12.212, 19.108], [-20.702, 14.483, 19.094], [-25.237, 12.683, 19.116], [-23.453, 15.003, 19.142], [-14.172, 12.435, 21.342], [-13.27, 9.644, 21.342], [-12.368, 6.852, 21.342], [-16.866, 12.9, 21.342], [-15.964, 10.109, 21.342], [-19.56, 13.365, 21.342], [-18.658, 10.574, 21.342], [-22.254, 13.83, 21.342], [-21.351, 11.039, 21.342], [-24.947, 14.296, 21.342], [-24.045, 11.504, 21.342], [-14.765, 9.023, 23.645], [-12.974, 11.349, 23.645], [-12.072, 8.558, 23.645], [-17.459, 9.489, 23.645], [-15.668, 11.815, 23.645], [-20.153, 9.954, 23.645], [-18.361, 12.28, 23.645], [-21.957, 15.536, 23.645], [-21.055, 12.745, 23.645], [-24.651, 16.002, 23.645], [-23.748, 13.21, 23.645]]}, "notes_on_the_results": {"warnings": ["Relaxed from where they part, the two sides would give 2.01 J/m². The work to part is less, since a side lies lower when it's relaxed as it was first made."]}, "run_times": ["search of a film's placings with PET-MAD (92 atoms): 73 s on 16 vCPUs (AMD EPYC).", "r²SCAN+rVV10 relaxation of a slab, 5 runs (44 to 92 atoms): 32 to 274 s each on 16 vCPUs (AMD EPYC, Intel Xeon)."]}